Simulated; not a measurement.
{"formula": "Rb3AgMg2Cl8", "space_group": "P-3m1", "property": "refractive index and optical absorption", "method": {"name": "r²SCAN+rVV10 by independent particles, moved to HSE06's gap, without excitons, local fields, phonons or spin–orbit coupling", "program": "dft", "known_error": "In our tests on 54 crystals with direct gaps over 1.2 eV, it missed the refractive index measured below the gap by 3% on average, while Abbe numbers were about a quarter too high, and absorption near the edge was often only half the measured."}, "notes": ["The onsets rest on HSE06's gap, which is too narrow in such halides, and leave out excitons, which lower a real edge and so take back part of that error. In our tests on five, that gap lay from 1.5 eV under the measured edge of absorption to 0.3 above it.", "The remaining notes are on the crystal's structure and ground state.", "r²SCAN+rVV10 puts Cu's and Ag's filled d levels too high, so such a compound's gap is typically 1 to 2 eV too narrow, and can close."], "values": {"refractive_index_at_long_wavelengths": 1.62, "electronic_permittivity": 2.61, "refractive_index_at_589_nm": 1.64, "refractive_index_at_589_nm_by_polarisation": {"across c": 1.63, "along c": 1.65}, "birefringence_at_long_wavelengths": 0.026, "birefringence_at_589_nm": 0.028, "abbe_number": 48, "onset_of_direct_absorption_at_1_per_μm_eV": 6.14, "onset_above_band_gap_eV": 1.05, "onset_of_direct_absorption_at_10_per_μm_eV": 7.02, "direct_absorption_at_589_nm_per_μm": 0, "efficiency_of_an_ideal_solar_cell_0.5_μm_thick_by_direct_absorption_percent": 0.0}, "structure": {"cell": {"a": 7.16, "c": 9.204}, "sites": [["Rb", "1a", 0, 0, 0], ["Rb", "2d", "1/3", "2/3", 0.3877], ["Ag", "1b", 0, 0, 0.5], ["Mg", "2d", "1/3", "2/3", 0.8035], ["Cl", "2d", "1/3", "2/3", 0.0504], ["Cl", "6i", 0.165, 0.835, 0.6908]], "relaxed_in": "r²SCAN+rVV10", "starting_structure": "a calculated one from the Alexandria database"}, "ground_state": {"method": "r²SCAN+rVV10", "program": "dft", "energy_above_hull_meV_per_atom": 71, "magnetic_order": "none"}, "notes_on_the_results": {"notes": ["Every transition is moved up by 0.99 eV, which makes the least direct gap 5.10 eV, as in HSE06. That is also its band gap, to within 0.02 eV.", "The transition across r²SCAN+rVV10's least direct gap, at Γ, is forbidden or nearly so: its Kane energy 2|p|²/m is under 0.01 eV. The first transition at that point whose mean Kane energy is 1 eV or more lies 1.07 eV higher.", "Direct absorption that is under 1 per μm, but can still matter in a thick piece, begins at the least direct gap of 5.10 eV.", "Some polarisation reaches 1 per μm at 6.13 eV, and at 6.30 eV all of them do, a spread of 0.17 eV. By axis, it is first reached at 6.13 eV across c and 6.30 eV along c.", "Up to 12 eV, the mean ε₂, smoothed by 0.1 eV, has peaks of 1.7 at 7.6 eV and 3.7 at 11.0 eV."]}, "run_times": {"this_property": ["HSE06 single point with band energies (14 atoms, 18 k-points, bands at 2 k-points): 11 s on 16 vCPUs (AMD EPYC).", "r²SCAN+rVV10 single point with independent-particle optics (14 atoms, 48 k-points, 134 bands, k·p interpolation between the k-points): 90 s on 4 vCPUs (Intel Xeon).", "r²SCAN+rVV10 single point with independent-particle optics (14 atoms, 48 k-points, 1 k-point for the optics, 36 empty bands): 42 s on 4 vCPUs (Intel Xeon).", "Together these used 12 vCPU-minutes."]}}